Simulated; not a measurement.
{"step": "COH* → CO* + H*", "face": "Mo(321)", "about": "Part of a network of reactions for the thermal atomic layer deposition of Mo on itself. The slab was cut from the crystal at rev-vdW-DF2's lattice (a = 3.149 Å), and is 8.2 Å thick, with its lowest 45% of atoms held. It has narrow (110) terraces, between close-packed steps. In rev-vdW-DF2's tests of this slab with Cl, CO and an adatom, a finer k-mesh than the energies' moved an energy of adsorption by up to 0.02 eV (0.9%), a wider cell (where the site was the same) by 0.010 eV (0.5%), and more held layers by 0.007 eV (0.4%), where the percentages are of those energies' mean size.", "method": "Plane-wave PAW DFT in our DFT code. rev-vdW-DF2 made the structures and vibrations, from starts that learned potentials proposed, and r²SCAN+rVV10, optB88-vdW and RPBE are single points on those structures. optB88-vdW is close kin to rev-vdW-DF2, so their agreement shows little, and RPBE has no dispersion, so it binds large fragments too weakly. A star marks what is adsorbed. Each fragment is alone in its cell on a clean face, where a film that grows is crowded and rough. Energies are electronic, with no zero-point energy unless they say so. The slab is Mo66, with its lowest 30 atoms held, in a cell of 1.11 nm² by 25 Å, with a dipole correction. Its k-mesh is 2×2 shifted for structures and 3×3 for energies, which are extrapolated from a Gaussian smearing of 0.2 eV. Each energy had a search for lower electronic states. rev-vdW-DF2's also tested for a magnet, and the other methods have spin only where it found one. Wavenumbers are with the slab held still, so by the reduced mass the stretch of a bond to one of its atoms is too low, by up to about half where that atom is much the lighter. Reactants and products are each at their lowest found, and apart, from runs that aren't among those timed here. Atoms count as bonded within 1.22 times the sum of their covalent radii plus 0.1 Å, and hollows of different stacking aren't told apart.", "search": "The learned potential PET-MAD began 18 scans and 40 guesses with the bonds half made, and refined the lowest, which it also tried at 24 other places. Another learned potential climbed from 32 copies of the lowest tops. DFT tried 2 of the lowest paths, and a lower one may exist. Moves between sites and conformers are taken to be faster than the step. One calculator jumped between all these structures, which is the likely cause of any warning on its trajectory's energy.", "known_errors": ["Against 15 barriers of small molecules on Ru, Rh, Ir and NiAl, derived from measurements (three are those of functionals that match molecular beams, one of them RPBE), the mean absolute error was 0.41 eV (46% of the mean size) in rev-vdW-DF2, 0.50 (55%) in r²SCAN+rVV10, 0.35 (39%) in optB88-vdW and 0.16 (18%) in RPBE. On average rev-vdW-DF2 put the 7 from the gas 0.56 eV (77%) too low, the 5 splittings on the surface 0.29 eV (31%) too low and the 3 recombinations 0.28 eV (22%) too high. In rev-vdW-DF2, 29 differences between them of over 0.2 eV (0.87 on average) were 58% off, and 86% had the right sign. So rev-vdW-DF2 missed our pass mark (0.2 eV and 25%, with differences under 50% off and 85% right in sign). RPBE met it. Trends between faces are barely tested. No measured case had a halogen, a precursor or a large ligand, or was on Mo or a silicide.", "A random 162 steps were searched again on PET-MAD alone, about three times as hard and from another seed. In rev-vdW-DF2 its top was over 0.1 eV lower (about 14% of a typical barrier) in 24, and that much higher in 11. Only 10 of the lower ones were converged saddles that lead to the products, and those were at most 0.5 eV lower.", "As a test of the program alone, VASP made r²SCAN+rVV10 single points on the same structures for 1099 steps of smaller fragments without spin. Its barriers differed from our DFT code's by a mean 0.004 eV (0.6% of their mean size), and by at most 0.03."], "outcome": "The top is a saddle that was converged on DFT's forces, with a negative curvature along its mode. DFT relaxations from its two sides gave the structures before and after it. Those could stop at 0.05 eV/Å, so either may be a shelf and no true minimum.", "top_above_the_reactants_eV": {"rev-vdW-DF2": 0.48, "r²SCAN+rVV10": 0.54, "optB88-vdW": 0.5, "RPBE": 0.49, "range": "0.06 eV, 12% of their mean size (0.06 eV without RPBE)"}, "reaction_energy_eV": {"rev-vdW-DF2": -1.18, "r²SCAN+rVV10": -1.27, "optB88-vdW": -1.23, "RPBE": -1.24, "range": "0.09 eV, 7% of their mean size (0.09 eV without RPBE)", "signs": "agree"}, "rates": {"about": "By transition-state theory, at kT/h over the highest in free energy of the top and the two sides, with no tunnelling, diffusion or count of equivalent paths. Where two fragments meet, a constant is per site, and is to be multiplied by both coverages. The adsorbate's atoms vibrate harmonically on a rigid slab, with imaginary modes and those under 50 cm⁻¹ raised to that, which understates the entropy of what is loosely bound.", "°C": [200, 300, 400], "forward": {"rev-vdW-DF2_zero_point_change_to_the_top_eV": -0.17, "rev-vdW-DF2_prefactor_over_the_top_at_300_°C_per_s": "7.2e+12", "log10_rate_constant_per_s": {"rev-vdW-DF2": [9.5, 10.1, 10.6], "r²SCAN+rVV10": [8.9, 9.6, 10.1], "optB88-vdW": [9.3, 9.9, 10.4], "RPBE": [9.4, 10.0, 10.5], "range": [0.6, 0.5, 0.5], "range_without_RPBE": [0.6, 0.5, 0.5]}}, "backward": {"rev-vdW-DF2_zero_point_change_to_the_top_eV": -0.04, "rev-vdW-DF2_prefactor_over_the_top_at_300_°C_per_s": "3.5e+12", "log10_rate_constant_per_s": {"rev-vdW-DF2": [-4.8, -1.8, 0.4], "r²SCAN+rVV10": [-6.3, -3.0, -0.7], "optB88-vdW": [-5.5, -2.4, -0.1], "RPBE": [-5.6, -2.4, -0.2], "range": [1.5, 1.2, 1.1], "range_without_RPBE": [1.5, 1.2, 1.1]}}}, "in_rev-vdW-DF2": {"apart": {"COH*": "C to 4 Mo; O to 1 Mo", "CO*": "C to 4 Mo; O to 1 Mo", "H*": "H to 2 Mo"}, "along_the_path": {"before": {"eV_against_the_top_on_the_structures_mesh": -0.38, "parting_O2–H3_Å": 0.98, "bonded": "C to 4 Mo; O to 1 Mo"}, "top": {"eV_against_the_top_on_the_structures_mesh": 0.0, "parting_O2–H3_Å": 1.23, "bonded": "C to 4 Mo; O to 1 Mo; H to 1 Mo"}, "after": {"eV_against_the_top_on_the_structures_mesh": -1.52, "parting_O2–H3_Å": 3.07, "bonded": "C to 4 Mo; O to 1 Mo; H to 3 Mo"}}, "at_the_top": {"bonds_to_the_slab_Å": {"C1–Mo(s)": [2.11, 2.14, 2.37, 2.46], "O2–Mo(s)": [2.34], "H3–Mo(s)": [2.08]}, "own_bonds_Å": {"C1–O2": 1.35, "O2–H3": 1.23}, "bader_charge_e": -1.12, "bader_charges_e": {"C1": -0.24, "O2": -1.01, "H3": 0.13}, "work_function_eV": {"clean": 4.45, "with_it": 4.6}, "d_band_centre_of_the_bonded_atoms_when_clean_eV": -0.2, "largest_move_of_a_slab_atom_Å": 0.16, "wavenumbers_cm-1": "1326i 163 279 310 357 422 894 1090 1239", "structure_Å": "C1 0.00 0.00 0.19; O2 -0.38 -0.43 1.41; H3 -1.60 -0.59 1.37; Mo(s) -1.27 0.41 -1.48; Mo(s) 0.80 -1.49 -1.47; Mo(s) 1.69 0.92 -0.68; Mo(s) -1.18 -2.15 0.06"}}, "run_times": ["a search for a fragment's poses with the learned potential PET-MAD (69 atoms): 151 s on 16 vCPUs (Intel Xeon).", "a search for a step's saddles with the learned potential PET-MAD (69 atoms): 951 s on 16 vCPUs (Intel Xeon).", "rev-vdW-DF2 search for a saddle and its ends in our DFT code, with the learned potential PET-MAD choosing the steps (69 atoms): 474 s on 16 vCPUs (AMD EPYC).", "rev-vdW-DF2 relaxation of a slab in our DFT code (66 atoms): 29 s on 16 vCPUs (AMD EPYC).", "rev-vdW-DF2 single point on a slab in our DFT code, with a search for lower electronic states, 3 runs (66 to 69 atoms): 16 to 300 s each on 16 vCPUs (AMD EPYC).", "r²SCAN+rVV10 single point on a slab in our DFT code, with a search for lower electronic states, 2 runs (66 to 69 atoms): 117 to 153 s each on 16 vCPUs (AMD EPYC).", "optB88-vdW single point on a slab in our DFT code, with a search for lower electronic states, 2 runs (66 to 69 atoms): 36 to 58 s each on 16 vCPUs (AMD EPYC).", "RPBE single point on a slab in our DFT code, with a search for lower electronic states, 2 runs (66 to 69 atoms): 34 s each on 16 vCPUs (AMD EPYC).", "searches for saddles and their ends with a learned potential, and not DFT (69 atoms): 5 s on one shared H100.", "rev-vdW-DF2 force constants of an adsorbate by finite differences in our DFT code (69 atoms): 247 s on 16 vCPUs (AMD EPYC)."]}